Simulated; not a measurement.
{"formula": "CePd2Al3", "space_group": "P6/mmm", "property": "optical response and colour of a metal", "method": {"name": "r²SCAN", "program": "dft", "known_error": "In our tests on 21 metals, its reflectance near 633 nm missed the measured one by 4 percentage points in the median, but by 19 to 28 in copper, TiN and AuAl₂, and in an earlier test by 38 in VN."}, "notes": ["The spectrum is that of independent particles, without local fields or spin–orbit coupling. The free electrons' damping isn't calculated, but taken as 0.1 eV. The transitions between bands are smeared by 0.1 eV, and their lifetimes, which would smooth peaks and dips, are left out.", "A reflectance is a flat surface's at normal incidence, and the colour is that of its mirror reflection in daylight. They and ε are means over polarisations. The film is free-standing and has that mean ε, and the sunlight is AM1.5G. The sphere is far smaller than the wavelength, and a value for a range is a mean over photon energy. The dip is the lowest clear local minimum from 390 to 750 nm, and its place is only rough.", "The lowest plasmon is taken as the first energy at which ε₁ rises through zero with an ε₂ under 2, or under 5 if that zero is sharp. The strongest peak of energy loss can lie far higher. Over 8 eV ε₁ often grazes zero, so the plasmon can be many eV wide, and another zero could have counted. Its energy hasn't been tested against measurement.", "The remaining notes are on the crystal's structure and ground state.", "r²SCAN leaves the 4f electron of trivalent Ce at the Fermi level, which can make an insulator a metal. A partly filled 4f shell has several states in r²SCAN, and a calculation can end in one that is up to 0.1 eV per atom above the lowest.", "r²SCAN can give a metal moments that are too large, or that the real one lacks, and can choose the wrong order."], "caution": "Some of these results are doubtful; see the notes after them.", "values": {"unscreened_plasma_energy_of_free_electrons_eV": 4.17, "polarisation_of_plasmon_and_onset": "along c", "lowest_plasmon_eV": 14.52, "interband_onset_eV": null, "reflectance_percent": {"450 nm": 38, "550 nm": 43, "633 nm": 58, "650 nm": 58}, "permittivity_at_633_nm": {"ε1": -5.7, "ε2": 13}, "dip_in_reflectance": {"wavelength_nm": 480, "reflectance_percent": 36}, "interband_ε2": {"0.5 eV": 61, "0.75 eV": 29, "1 eV": 26, "1.25 eV": 20, "1.5 eV": 17, "2 eV": 11, "3 eV": 13, "5 eV": 7.4}, "plasmonic_quality_−ε1/ε2_at_633_nm": 0.46, "colour_CIELAB": {"L*": 73, "a*": 10, "b*": 8, "C*": 13}, "sunlight_absorbed_by_an_opaque_piece_percent": 41, "daylight_through_a_10_nm_film_percent": 42, "width_of_hyperbolic_range_eV": null, "absorption_of_a_small_sphere_in_water_um2_per_um3": {"400 to 700 nm": 20, "700 to 1350 nm": 6.7}, "mean_interband_ε2_from_800_to_2500_nm": 27}, "structure": {"cell": {"a": 5.443, "c": 4.237}, "sites": [["Ce", "1a", 0, 0, 0], ["Pd", "2c", "1/3", "2/3", 0], ["Al", "3g", 0.5, 0, 0.5]], "relaxed_in": "r²SCAN", "starting_structure": "a measured one from the Crystallography Open Database"}, "ground_state": {"method": "r²SCAN", "program": "dft", "energy_above_hull_meV_per_atom": 0, "magnetic_order": "antiferromagnetic"}, "notes_on_the_results": {"notes": ["The DFT code found the electrons' ground state again for the spectrum, with its own PAW datasets, at the structure that an earlier build had relaxed. The spectrum's ε₁ includes, at each photon energy, the part from the empty bands above those that are summed, and from the atoms' cores where their datasets allow that.", "The free electrons' plasma energy is 4.17 eV (4.0 across c and 4.6 along c). The plasmon is given for light polarised along c, where the crystal conducts best. That polarisation's ε₁ first rises through zero at 2.32 eV, but with an ε₂ of 10 that is too damped to count as a plasmon. The lowest zero that is sharp, or has little loss, is the plasmon at 14.52 eV.", "Up to 8 eV, the mean ε₂ of the transitions between bands has local peaks of 13 at 3.0 eV and 12 at 4.5 eV. For light polarised along c, the ε₂ of the transitions between bands is already over 1 at 0.3 eV, the lowest energy that is looked at, so no onset is given. A clear window, in which it stays under 1 just above the plasmon, is looked for only where the plasmon lies under 5 eV.", "At 633 nm, depending on the polarisation, it reflects 59% across c and 55% along c, a contrast of 4 points.", "Between 0.5 and 5 eV, a small sphere of it in water absorbs with its most prominent peak at 2.21 eV, where its cross-section for each volume is 26 μm² per μm³ and ε is −2.3 + 7.6i for the polarisation that absorbs most. By 5 eV that cross-section has risen further, to 68. The sphere's plasmon needs ε₁ near −3.5 and a small ε₂.", "From 3.24 eV to 4.04 eV, ε₁ is negative for one polarisation and positive for another, and that is the widest of several such stretches. But to count as hyperbolic it has to be larger in size than ε₂ in both, and no such range is 0.05 eV wide. Within that stretch it comes nearest at 3.34 eV, where ε is −0.51 + 12i across c and 0.90 + 12i along c.", "These are the figures of the magnetic order that is given, and can change much with that order. The plasma energy and colour can be far off if the moments are false. Correlation, which makes the electrons of a narrow f band heavier, is left out, so the real plasma energies are probably lower. Its magnetic order, with its orbitals, has less symmetry than the structure, and so adds to any difference between polarisations. Domains, or warmth, would average that part out. r²SCAN misplaces the f levels of Ce, so the transitions from or to them are unreliable.", "The order of its spins splits polarisations that the structure makes alike, so its contrast between polarisations and any hyperbolic range may owe something to that order, and aren't given as values.", "The remaining notes are on the crystal's structure and ground state.", "One compound that might be among its lowest competing phases, CePdAl (from the Materials Project, space group Pmmn, with 42 atoms in its primitive cell), went uncalculated, so the energy above the hull may be too low."]}, "run_times": {"this_property": ["r²SCAN single point with independent-particle optics (12 atoms, 500 k-points, 109 empty bands, k·p interpolation between 250 of the k-points, spin-polarised): 2.6 min on 16 vCPUs (Intel Xeon)."]}}